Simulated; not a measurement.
{"formula": "Sr4OCl6", "space_group": "P6_3mc", "property": "surface energy and band edges", "of": {"face": "(1 1 -2 0)", "termination": "Cl (out of SrCl2), with SrCl (out of SrCl2) at 0.82 Å and Sr2OCl2 at 2.73 Å beneath it as cut"}, "method": {"name": "r²SCAN+rVV10 on a slab, with HSE06 for the band edges that are marked so", "program": "dft", "known_error": "In our tests on ten faces, ionisation energies were on average 0.4 eV off in HSE06 and 0.8 in r²SCAN, and up to 1.1 and 1.7 too low (MgO), and seven faces' affinities 0.3 and 0.4 eV off on average, and up to 0.9 and 1.2; the surface energy is untested."}, "notes": ["The cut isn't flat, but goes round some atoms.", "The slab is bare and stoichiometric. A learned potential (PET-OMat) chose its cut and starting positions, from which r²SCAN+rVV10 relaxed it, with its middle held. A reconstruction may have been missed.", "The remaining notes are on the crystal's structure and ground state.", "The gap of a halide in r²SCAN+rVV10 is typically 25 to 35% too narrow, by our tests."], "values": {"surface_energy_J_per_m2": 0.4, "ionisation_energy_eV": 6.7, "electron_affinity_eV": 1.38, "ionisation_energy_hse06_eV": 7.41, "electron_affinity_hse06_eV": 1.24, "gap_at_face_eV": 5.31, "tensile_surface_stress_averaged_over_directions_N_per_m": 0.1, "outer_atoms_move_out_from_slab_middle_A": {"Cl": -0.07}}, "structure": {"cell": {"a": 9.436, "c": 7.162}, "sites": [["Sr", "2b", "1/3", "2/3", 0], ["Sr", "6c", 0.1964, 0.8036, 0.4313], ["O", "2b", "1/3", "2/3", 0.3271], ["Cl", "6c", 0.1401, 0.8599, 0.0387], ["Cl", "6c", 0.4672, 0.5328, 0.7196]], "relaxed_in": "r²SCAN+rVV10", "starting_structure": "a measured one from the Crystallography Open Database", "slab": {"atoms": 110, "thickness_A": 23.6, "surface_cell": {"a": 7.16, "b": 16.34, "gamma": 90.0}}}, "ground_state": {"method": "r²SCAN+rVV10", "program": "dft", "energy_above_hull_meV_per_atom": 0, "magnetic_order": "none"}, "notes_on_the_results": {"notes": ["The cut breaks 13.7 Sr–Cl (2.96 to 3.26 Å) bonds per nm², besides 3.4 Sr–Cl (3.62 Å) contacts, for the two new faces together."]}, "run_times": {"this_property": ["The learned potential PET-OMat, first guess at the structure, which DFT may not use (22 atoms): 9 s on 4 vCPUs (AMD EPYC).", "The learned potential PET-OMat, screening and relaxations of candidate slabs, 3 runs (at most 128 atoms): from 91 s (1 face) to 4.6 min (12 faces) on 16 vCPUs (AMD EPYC), summing to 7.7 min.", "r²SCAN+rVV10 relaxation in a fixed cell, 6 runs (cell with vacuum): from 53 s (110 atoms, 3 k-points, 5 steps) to 2.9 min (132 atoms, 3 k-points, 5 steps) on 16 vCPUs, summing to 8.7 min.", "r²SCAN+rVV10 single point, 8 runs (cell with vacuum): from 26 s (44 atoms, 9 k-points) to 85 s (110 atoms, 6 k-points) on 16 vCPUs (Intel Xeon), summing to 7.6 min.", "r²SCAN+rVV10 single point, 4 runs: from 29 s (22 atoms, 3×3×3 k-mesh) to 86 s (44 atoms, 4 k-points, cell with vacuum) on 4 vCPUs (Intel Xeon), summing to 3.0 min.", "r²SCAN+rVV10 single point with band energies, 3 runs (cell with vacuum): from 2.9 min (66 atoms, 9 k-points, bands at 14 k-points) to 9.8 min (132 atoms, 3 k-points, bands at 10 k-points) on 16 vCPUs (Intel Xeon), summing to 18 min.", "r²SCAN+rVV10 single point with band energies, 2 runs (22 atoms, bands at 1 k-point): 19 s (12 k-points) and 27 s (3×3×3 k-mesh) on 4 vCPUs (Intel Xeon).", "HSE06 single point with band energies (22 atoms, 12 k-points, bands at 2 k-points): 39 s on 16 vCPUs (Intel Xeon).", "HSE06 single point, 3 runs (cell with vacuum): from 86 s (44 atoms, 4 k-points) to 4.0 min (88 atoms, 2 k-points) on 16 vCPUs (Intel Xeon), summing to 7.3 min.", "Together these used 14 vCPU-hours.", "These runs were for 3 cuts of its faces together."]}}